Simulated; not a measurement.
{"formula": "V2Os3Si2", "space_group": "R3m", "property": "plasma frequency and Fermi velocity", "method": {"name": "r²SCAN", "program": "The DFT code and BoltzTraP2 26.3.1", "known_error": "In our tests on 28 metals, its plasma frequencies missed the measured ones by 13% in the median and were mostly too high, most of all in the magnets Fe and FeSn, at 1.7 and 2.6 times the measured."}, "notes": ["BoltzTraP2 interpolated the bands from 512 irreducible k-points. The sums over the Fermi surface are at 300 K, without spin–orbit coupling. The plasma frequency is Drude's, unscreened. All electrons are taken to have one mean free path λ, which isn't calculated. Correlations that make electrons heavier are left out."], "caution": "Some of these results are doubtful; see the notes after them.", "structure": {"cell": {"a": 4.128, "c": 20.169}, "sites": [["V", "3a", 0, 0, 0], ["V", "3a", 0, 0, 0.4879], ["Os", "3a", 0, 0, 0.1195], ["Os", "3a", 0, 0, 0.6181], ["Os", "3a", 0, 0, 0.8693], ["Si", "3a", 0, 0, 0.2524], ["Si", "3a", 0, 0, 0.7391]], "relaxed_in": "r²SCAN", "starting_structure": "a calculated one from the Open Quantum Materials Database"}, "values": {"plasma_frequency_eV": 0.49, "rms_fermi_velocity_1e5_m_per_s": 1.79, "resistivity_times_mean_free_path_1e-16_ohm_m2": 403, "lowest_plasma_frequency_eV": 0.42, "highest_plasma_frequency_eV": 0.52, "resistivity_times_mean_free_path_along_best_axis_1e-16_ohm_m2": 347, "resistivity_times_mean_free_path_along_worst_axis_1e-16_ohm_m2": 590}, "ground_state": {"method": "r²SCAN", "program": "dft", "energy_above_hull_meV_per_atom": 10, "magnetic_order": "none"}, "notes_on_the_results": {"notes": ["The plasma frequency is 0.52 eV in the ab plane and 0.42 along c, with a root mean square of 0.49. On their own k-mesh, these sums have 0.040 states per eV and atom at the Fermi level.", "The resistivity times λ is 347 × 10⁻¹⁶ Ω m² in the ab plane and 590 along c, with a harmonic mean of 403.", "In this method it has few carriers, whose number rests on a slight overlap of the bands, so these figures are only rough.", "The remaining notes are on the crystal's structure and ground state.", "The ground state's bands, in r²SCAN, touch or overlap only slightly, and that functional can close a real gap."]}, "run_times": {"this_property": ["r²SCAN single point with band energies, 2 runs (7 atoms, 500 k-points): 23 s (bands at 98 k-points) and 35 s (bands at 213 k-points) on 4 vCPUs (Intel Xeon).", "r²SCAN single point with band energies, 3 runs (7 atoms, 500 k-points): from 10 s (bands at 512 k-points) to 17 s (bands at 320 k-points) on 16 vCPUs (Intel Xeon), summing to 40 s.", "BoltzTraP2, band interpolation and Boltzmann transport, 3 runs (7 atoms, 4 bands): from 3 s (98 irreducible k-points) to 4 s (512 irreducible k-points) on 4 vCPUs (AMD EPYC), summing to 11 s.", "Together these used 15 vCPU-minutes."]}}